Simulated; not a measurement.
{"series": "A free film of zinc blende (F-43m) ZnO with (110) faces, 10 layers of cations thick, in a 2×2 cell, at its crystal's own lattice, with both faces ended alike", "what_changes": "the ending", "about": "These values are gathered from the members' own records, and the series may have further members that aren't given here. A pair of members is compared in the methods that have both. The methods disagree on it if two put it in opposite orders, each by more than any stated margin, and it's otherwise too close to tell if one is within that margin. Signs are counted likewise. A percentage is null where the mean size is within the margin. Agreement between methods doesn't show that they're right.", "quantities": [{"quantity": "the mean surface energy of its two faces, against free H2O at 0 K, in J/m²", "methods_and_checks": ["Single points, in VASP unless another code is named, on r²SCAN+rVV10 structures that the learned potential PET-MAD searched, at 0 K with static nuclei. One-shot HSE06 is HSE06's energy and levels on r²SCAN+rVV10's orbitals, without self-consistency. r²SCAN+rVV10's adsorption energies of water, with no vibrations, against 10 heats measured on oxides' powders: 39% off on average (our mark is 25%), and 10 are too large in size; the changes between them are 59% off (mark 50%), and 26 of 33 go the right way. This missed our marks. r²SCAN+rVV10's adsorption energies of water and ammonia, with no vibrations, against 6 from thermal desorption off single faces of TiO2 and MgO: 24% off on average (our mark is 25%), and 5 are too large in size; the changes between them are 40% off (mark 50%), and 6 of 6 go the right way. This met our marks. r²SCAN+rVV10's surface energies with water, against 7 measured on powders: 62% off on average (our mark is 25%), and 0 are too large in size; the changes between them are 92% off (mark 50%), and 13 of 17 go the right way. This missed our marks. A search with twice the effort, from another seed, found a lower form, by over 0.02 J/m², in 3 of 34 films with an ending or moved ions that keep their phase. The largest gain was 0.09 J/m², or 8% of their mean surface energy. The records give the forms so found, but a film with no such start may have missed as much."], "members": [{"member": "3 × (H2O taken up) on each face", "r²SCAN+rVV10": 0.157, "r²SCAN": 0.08, "PBEsol": 0.049, "LDA": -0.065, "one-shot HSE06": 0.074}, {"member": "6 × (H2O taken up) on each face", "r²SCAN+rVV10": -0.703, "r²SCAN": -0.677, "PBEsol": -0.694, "LDA": -1.096, "one-shot HSE06": -0.545}], "agreement": {"margin": 0.02, "all methods": {"on_each_member's_sign": {"agree": 1, "disagree": 1}, "on_each_pair's_order": {"agree": 1, "disagree": 0}}, "r²SCAN against r²SCAN+rVV10": {"on_each_member's_sign": {"agree": 2, "disagree": 0}, "on_each_pair's_order": {"agree": 1, "disagree": 0}, "mean_difference": -0.0255, "mean_absolute_difference_as_percent_of_the_mean_size": 12.0, "mean_absolute_difference_in_changes_between_members_as_percent_of_their_mean_size": 12.0}, "PBEsol against r²SCAN+rVV10": {"on_each_member's_sign": {"agree": 2, "disagree": 0}, "on_each_pair's_order": {"agree": 1, "disagree": 0}, "mean_difference": -0.0495, "mean_absolute_difference_as_percent_of_the_mean_size": 13.6, "mean_absolute_difference_in_changes_between_members_as_percent_of_their_mean_size": 13.6}, "LDA against r²SCAN+rVV10": {"on_each_member's_sign": {"agree": 1, "disagree": 1}, "on_each_pair's_order": {"agree": 1, "disagree": 0}, "mean_difference": -0.308, "mean_absolute_difference_as_percent_of_the_mean_size": 71.5, "mean_absolute_difference_in_changes_between_members_as_percent_of_their_mean_size": 19.9}, "one-shot HSE06 against r²SCAN+rVV10": {"on_each_member's_sign": {"agree": 2, "disagree": 0}, "on_each_pair's_order": {"agree": 1, "disagree": 0}, "mean_difference": 0.0375, "mean_absolute_difference_as_percent_of_the_mean_size": 28.0, "mean_absolute_difference_in_changes_between_members_as_percent_of_their_mean_size": 28.0}}}, {"quantity": "the film's energy over the compound's usual crystal, against free H2O at 0 K, in meV per cation", "methods_and_checks": ["Single points, in VASP unless another code is named, on r²SCAN+rVV10 structures that the learned potential PET-MAD searched, at 0 K with static nuclei. One-shot HSE06 is HSE06's energy and levels on r²SCAN+rVV10's orbitals, without self-consistency. r²SCAN+rVV10's adsorption energies of water, with no vibrations, against 10 heats measured on oxides' powders: 39% off on average (our mark is 25%), and 10 are too large in size; the changes between them are 59% off (mark 50%), and 26 of 33 go the right way. This missed our marks. r²SCAN+rVV10's adsorption energies of water and ammonia, with no vibrations, against 6 from thermal desorption off single faces of TiO2 and MgO: 24% off on average (our mark is 25%), and 5 are too large in size; the changes between them are 40% off (mark 50%), and 6 of 6 go the right way. This met our marks. r²SCAN+rVV10's surface energies with water, against 7 measured on powders: 62% off on average (our mark is 25%), and 0 are too large in size; the changes between them are 92% off (mark 50%), and 13 of 17 go the right way. This missed our marks. A search with twice the effort, from another seed, found a lower form, by over 0.02 J/m², in 3 of 34 films with an ending or moved ions that keep their phase. The largest gain was 0.09 J/m², or 8% of their mean surface energy. The records give the forms so found, but a film with no such start may have missed as much."], "members": [{"member": "3 × (H2O taken up) on each face", "r²SCAN+rVV10": 45.8, "r²SCAN": 32.3, "PBEsol": 22.8, "LDA": 1.4, "one-shot HSE06": 36.2}, {"member": "6 × (H2O taken up) on each face", "r²SCAN+rVV10": -111.2, "r²SCAN": -105.8, "PBEsol": -112.7, "LDA": -186.6, "one-shot HSE06": -76.8}], "agreement": {"margin": 3.0, "all methods": {"on_each_member's_sign": {"agree": 1, "disagree": 0, "too_close_to_tell": 1}, "on_each_pair's_order": {"agree": 1, "disagree": 0}}, "r²SCAN against r²SCAN+rVV10": {"on_each_member's_sign": {"agree": 2, "disagree": 0}, "on_each_pair's_order": {"agree": 1, "disagree": 0}, "mean_difference": -4.05, "mean_absolute_difference_as_percent_of_the_mean_size": 12.0, "mean_absolute_difference_in_changes_between_members_as_percent_of_their_mean_size": 12.0}, "PBEsol against r²SCAN+rVV10": {"on_each_member's_sign": {"agree": 2, "disagree": 0}, "on_each_pair's_order": {"agree": 1, "disagree": 0}, "mean_difference": -12.2, "mean_absolute_difference_as_percent_of_the_mean_size": 15.6, "mean_absolute_difference_in_changes_between_members_as_percent_of_their_mean_size": 13.7}, "LDA against r²SCAN+rVV10": {"on_each_member's_sign": {"agree": 1, "disagree": 0, "too_close_to_tell": 1}, "on_each_pair's_order": {"agree": 1, "disagree": 0}, "mean_difference": -59.9, "mean_absolute_difference_as_percent_of_the_mean_size": 76.3, "mean_absolute_difference_in_changes_between_members_as_percent_of_their_mean_size": 19.7}, "one-shot HSE06 against r²SCAN+rVV10": {"on_each_member's_sign": {"agree": 2, "disagree": 0}, "on_each_pair's_order": {"agree": 1, "disagree": 0}, "mean_difference": 12.4, "mean_absolute_difference_as_percent_of_the_mean_size": 28.0, "mean_absolute_difference_in_changes_between_members_as_percent_of_their_mean_size": 28.0}}}, {"quantity": "the film's gap, in eV", "methods_and_checks": ["Single points, in VASP unless another code is named, on r²SCAN+rVV10 structures that the learned potential PET-MAD searched, at 0 K with static nuclei. One-shot HSE06 is HSE06's energy and levels on r²SCAN+rVV10's orbitals, without self-consistency. The crystals' ionisation energies in HSE06, one-shot or self-consistent, against 9 from photoemission on oxides and GaN: 7% off on average (our mark is 10%), and 3 are too large in size; the changes between them are 71% off (mark 50%), and 24 of 27 go the right way. This missed our marks. A search with twice the effort, from another seed, found a lower form, by over 0.02 J/m², in 3 of 34 films with an ending or moved ions that keep their phase. The largest gain was 0.09 J/m², or 8% of their mean surface energy. The records give the forms so found, but a film with no such start may have missed as much. With hydrogen on the faces, the levels depend on which of several nearly tied arrangements is lowest. In 33 of our first 94 watered films with several forms, those within 0.1 eV of each other differed by over 0.5 eV in the vacuum's step, and by up to 1.9 eV, or 30% of an ionisation energy. One-shot gaps are wider than self-consistent ones by 10% in TiO2, 32% in CeO2, and within 5% of them in our other compounds that had both."], "members": [{"member": "3 × (H2O taken up) on each face", "r²SCAN+rVV10": 1.42, "one-shot HSE06": 2.76}, {"member": "6 × (H2O taken up) on each face", "r²SCAN+rVV10": 1.47, "one-shot HSE06": 2.82}, {"member": "3 × (HF taken up) on each face", "r²SCAN+rVV10": 1.45, "one-shot HSE06": 2.78}], "agreement": {"margin": 0.05, "one-shot HSE06 against r²SCAN+rVV10": {"on_each_member's_sign": {"agree": 3, "disagree": 0}, "on_each_pair's_order": {"agree": 0, "disagree": 0, "too_close_to_tell": 3}, "mean_difference": 1.34, "mean_absolute_difference_as_percent_of_the_mean_size": 92.6, "mean_absolute_difference_in_changes_between_members_as_percent_of_their_mean_size": null}}}, {"quantity": "the crystal's ionisation energy through the film's faces, as their mean, in eV", "methods_and_checks": ["Single points, in VASP unless another code is named, on r²SCAN+rVV10 structures that the learned potential PET-MAD searched, at 0 K with static nuclei. One-shot HSE06 is HSE06's energy and levels on r²SCAN+rVV10's orbitals, without self-consistency. The crystals' ionisation energies in HSE06, one-shot or self-consistent, against 9 from photoemission on oxides and GaN: 7% off on average (our mark is 10%), and 3 are too large in size; the changes between them are 71% off (mark 50%), and 24 of 27 go the right way. This missed our marks. A search with twice the effort, from another seed, found a lower form, by over 0.02 J/m², in 3 of 34 films with an ending or moved ions that keep their phase. The largest gain was 0.09 J/m², or 8% of their mean surface energy. The records give the forms so found, but a film with no such start may have missed as much. With hydrogen on the faces, the levels depend on which of several nearly tied arrangements is lowest. In 33 of our first 94 watered films with several forms, those within 0.1 eV of each other differed by over 0.5 eV in the vacuum's step, and by up to 1.9 eV, or 30% of an ionisation energy. One-shot gaps are wider than self-consistent ones by 10% in TiO2, 32% in CeO2, and within 5% of them in our other compounds that had both."], "members": [{"member": "3 × (H2O taken up) on each face", "r²SCAN+rVV10": 4.8, "one-shot HSE06": 5.85}, {"member": "6 × (H2O taken up) on each face", "r²SCAN+rVV10": 5.2, "one-shot HSE06": 6.25}, {"member": "3 × (HF taken up) on each face", "r²SCAN+rVV10": 6.48, "one-shot HSE06": 7.53}], "agreement": {"margin": 0.05, "one-shot HSE06 against r²SCAN+rVV10": {"on_each_member's_sign": {"agree": 3, "disagree": 0}, "on_each_pair's_order": {"agree": 3, "disagree": 0}, "mean_difference": 1.05, "mean_absolute_difference_as_percent_of_the_mean_size": 19.1, "mean_absolute_difference_in_changes_between_members_as_percent_of_their_mean_size": 0.0}}}, {"quantity": "the energy of the change from the bare film, against free H2O at 0 K, in eV for each (H2O taken up)", "methods_and_checks": ["Single points, in VASP unless another code is named, on r²SCAN+rVV10 structures that the learned potential PET-MAD searched, at 0 K with static nuclei. One-shot HSE06 is HSE06's energy and levels on r²SCAN+rVV10's orbitals, without self-consistency. r²SCAN+rVV10's adsorption energies of water, with no vibrations, against 10 heats measured on oxides' powders: 39% off on average (our mark is 25%), and 10 are too large in size; the changes between them are 59% off (mark 50%), and 26 of 33 go the right way. This missed our marks. r²SCAN+rVV10's adsorption energies of water and ammonia, with no vibrations, against 6 from thermal desorption off single faces of TiO2 and MgO: 24% off on average (our mark is 25%), and 5 are too large in size; the changes between them are 40% off (mark 50%), and 6 of 6 go the right way. This met our marks. r²SCAN+rVV10's surface energies with water, against 7 measured on powders: 62% off on average (our mark is 25%), and 0 are too large in size; the changes between them are 92% off (mark 50%), and 13 of 17 go the right way. This missed our marks. A search with twice the effort, from another seed, found a lower form, by over 0.02 J/m², in 3 of 34 films with an ending or moved ions that keep their phase. The largest gain was 0.09 J/m², or 8% of their mean surface energy. The records give the forms so found, but a film with no such start may have missed as much."], "members": [{"member": "3 × (H2O taken up) on each face", "r²SCAN+rVV10": -1.438, "r²SCAN": -1.306, "PBEsol": -1.2, "LDA": -1.537, "one-shot HSE06": -1.157}, {"member": "6 × (H2O taken up) on each face", "r²SCAN+rVV10": -1.242, "r²SCAN": -1.113, "PBEsol": -1.052, "LDA": -1.395, "one-shot HSE06": -0.955}], "agreement": {"margin": 0.03, "all methods": {"on_each_member's_sign": {"agree": 2, "disagree": 0}, "on_each_pair's_order": {"agree": 1, "disagree": 0}}, "r²SCAN against r²SCAN+rVV10": {"on_each_member's_sign": {"agree": 2, "disagree": 0}, "on_each_pair's_order": {"agree": 1, "disagree": 0}, "mean_difference": 0.13, "mean_absolute_difference_as_percent_of_the_mean_size": 9.7, "mean_absolute_difference_in_changes_between_members_as_percent_of_their_mean_size": 1.5}, "PBEsol against r²SCAN+rVV10": {"on_each_member's_sign": {"agree": 2, "disagree": 0}, "on_each_pair's_order": {"agree": 1, "disagree": 0}, "mean_difference": 0.214, "mean_absolute_difference_as_percent_of_the_mean_size": 16.0, "mean_absolute_difference_in_changes_between_members_as_percent_of_their_mean_size": 24.5}, "LDA against r²SCAN+rVV10": {"on_each_member's_sign": {"agree": 2, "disagree": 0}, "on_each_pair's_order": {"agree": 1, "disagree": 0}, "mean_difference": -0.126, "mean_absolute_difference_as_percent_of_the_mean_size": 9.4, "mean_absolute_difference_in_changes_between_members_as_percent_of_their_mean_size": 27.6}, "one-shot HSE06 against r²SCAN+rVV10": {"on_each_member's_sign": {"agree": 2, "disagree": 0}, "on_each_pair's_order": {"agree": 1, "disagree": 0}, "mean_difference": 0.284, "mean_absolute_difference_as_percent_of_the_mean_size": 21.2, "mean_absolute_difference_in_changes_between_members_as_percent_of_their_mean_size": 3.1}}}, {"quantity": "the mean surface stress, in N/m", "methods_and_checks": ["Single points, in VASP unless another code is named, on r²SCAN+rVV10 structures that the learned potential PET-MAD searched, at 0 K with static nuclei. One-shot HSE06 is HSE06's energy and levels on r²SCAN+rVV10's orbitals, without self-consistency. It hasn't been checked against measurements. A search with twice the effort, from another seed, found a lower form, by over 0.02 J/m², in 3 of 34 films with an ending or moved ions that keep their phase. The largest gain was 0.09 J/m², or 8% of their mean surface energy. The records give the forms so found, but a film with no such start may have missed as much."], "members": [{"member": "3 × (H2O taken up) on each face", "r²SCAN+rVV10": 1.13}, {"member": "6 × (H2O taken up) on each face", "r²SCAN+rVV10": 0.61}, {"member": "3 × (HF taken up) on each face", "r²SCAN+rVV10": 0.98}]}]}